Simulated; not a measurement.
{"formula": "SrRh5As2", "space_group": "Immm", "property": "optical response and colour of a metal", "method": {"name": "r²SCAN", "program": "dft", "known_error": "In our tests on 21 metals, its reflectance near 633 nm missed the measured one by 4 percentage points in the median, but by 19 to 28 in copper, TiN and AuAl₂, and in an earlier test by 38 in VN."}, "notes": ["The spectrum is that of independent particles, without local fields or spin–orbit coupling. The free electrons' damping isn't calculated, but taken as 0.1 eV. The transitions between bands are smeared by 0.1 eV, and their lifetimes, which would smooth peaks and dips, are left out.", "A reflectance is a flat surface's at normal incidence, and the colour is that of its mirror reflection in daylight. They and ε are means over polarisations. The film is free-standing and has that mean ε, and the sunlight is AM1.5G. The sphere is far smaller than the wavelength, and a value for a range is a mean over photon energy.", "The lowest plasmon is taken as the first energy at which ε₁ rises through zero with an ε₂ under 2, or under 5 if that zero is sharp. The strongest peak of energy loss can lie far higher. Over 8 eV ε₁ often grazes zero, so the plasmon can be many eV wide, and another zero could have counted. Its energy hasn't been tested against measurement."], "values": {"unscreened_plasma_energy_of_free_electrons_eV": 3.54, "least_unscreened_plasma_energy_over_polarisations_eV": 3.19, "polarisation_of_plasmon_and_onset": "along a", "lowest_plasmon_eV": 14.27, "interband_onset_eV": null, "reflectance_percent": {"450 nm": 54, "550 nm": 57, "633 nm": 58, "650 nm": 59}, "permittivity_at_633_nm": {"ε1": -4.0, "ε2": 21}, "interband_ε2": {"0.5 eV": 53, "0.75 eV": 51, "1 eV": 46, "1.25 eV": 32, "1.5 eV": 30, "2 eV": 21, "3 eV": 13, "5 eV": 5.2}, "plasmonic_quality_−ε1/ε2_at_633_nm": 0.19, "colour_CIELAB": {"L*": 80, "a*": -1, "b*": 3, "C*": 3}, "sunlight_absorbed_by_an_opaque_piece_percent": 40, "daylight_through_a_10_nm_film_percent": 23, "width_of_hyperbolic_range_eV": 0.0, "absorption_of_a_small_sphere_in_water_um2_per_um3": {"400 to 700 nm": 17, "700 to 1350 nm": 4.6}, "mean_interband_ε2_from_800_to_2500_nm": 42}, "structure": {"cell": {"a": 3.958, "b": 7.006, "c": 9.711}, "sites": [["Sr", "2a", 0, 0, 0], ["Rh", "2d", 0.5, 0, 0.5], ["Rh", "8l", 0, 0.1932, 0.3499], ["As", "4j", 0.5, 0, 0.2576]], "relaxed_in": "r²SCAN", "starting_structure": "a calculated one from the Alexandria database"}, "ground_state": {"method": "r²SCAN", "program": "dft", "energy_above_hull_meV_per_atom": 28, "magnetic_order": "none"}, "notes_on_the_results": {"notes": ["The free electrons' plasma energy is 3.54 eV (3.9 along a, 3.5 along b and 3.2 along c). The plasmon is given for light polarised along a, where the crystal conducts best. That polarisation's ε₁ first rises through zero at 0.96 eV, but with an ε₂ of 31 that is too damped to count as a plasmon. The lowest zero that is sharp, or has little loss, is the plasmon at 14.27 eV.", "For light polarised along a, the ε₂ of the transitions between bands is already over 1 at 0.3 eV, the lowest energy that is looked at, so no onset is given. A clear window, in which it stays under 1 just above the plasmon, is looked for only where the plasmon lies under 5 eV.", "At 633 nm, depending on the polarisation, it reflects 55% along a, 60% along b and 60% along c, a contrast of 5 points.", "The absorption of a small sphere of it in water has no strong, clear peak between 0.5 and 5 eV, but rises to 74 μm² per μm³ by 5 eV. The sphere's plasmon needs ε₁ near −3.5 and a small ε₂.", "From 0.43 eV to 1.56 eV, ε₁ is negative for one polarisation and positive for another, and that is the widest of several such stretches. But to count as hyperbolic it has to be larger in size than ε₂ in both, and no such range is 0.05 eV wide. Within that stretch it comes nearest at 0.58 eV, where ε is −18 + 46i along a, 24 + 61i along b and −15 + 62i along c."]}, "run_times": {"this_property": ["r²SCAN single point with independent-particle optics (8 atoms, 540 k-points, 270-point k-mesh for the optics, 135 bands, k·p interpolation between the k-points): 92 s on 4 vCPUs (AMD EPYC)."]}}